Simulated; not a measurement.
{"formula": "Y2Sc2Sn2O", "space_group": "I4/mmm", "property": "orbital make-up of the electronic states", "method": {"name": "r²SCAN, with Löwdin's projections of the states", "program": "our DFT code", "known_error": "In our tests on 61 crystals, our DFT code and VASP agreed within 0.05 eV on a centre and 1 point on a share nine times in ten, but another choice of orbitals often changes a share by 10 to 60% of itself, and typically moves a centre by 0.1 eV, or by 0.3 for an early metal's d and 0.7 for a metal's p."}, "notes": ["Our DFT code projects the states on free atoms' orbitals, made orthogonal by Löwdin's method, and our own script averages over energy, so counts and shares are approximate.", "A shell's centre is the mean energy of the middle 80% of its filled states, over all its element's atoms, and its marks are the means around their 10% and 90% points. Its count includes its share of the bonds, so a formally empty shell has one too.", "What a shell has below the lowest energy that is counted, as in the 2s bands of N, O and F, is left out, so its count can be short.", "Energies are from the Fermi level, and states are counted down to −12 eV, or −17 for Sn 5s. A shell may have gaps between its marks, so its centre is a mean and needn't be a level. Weight in a distant band can pull a mark far out, and the centre too.", "Densities of states are of both spins, and are converged to about 5%, except beside narrow peaks and in dips. Those at the Fermi level are averaged over about 0.1 eV, so beside a steep edge they take in its tail.", "The rest of the states lies in shells that aren't named, such as most elements' outer s, or in no orbital, as between the atoms. Most metals' empty p shells aren't projected on, so their neighbours' counts and shares take in part of that weight.", "The d shells of Y and Sc are wide enough to take in part of the neighbours' states, so their weight in the filled states and at the Fermi level can be too high.", "These states are calculated without spin–orbit coupling, which would split Sn 5p."], "caution": "The crystal's structure or ground state is in some doubt; see the notes after the results.", "structure": {"cell": {"a": 4.368, "c": 16.248}, "sites": [["Y", "4e", 0, 0, 0.171], ["Sc", "4c", 0, 0.5, 0], ["Sn", "4e", 0, 0, 0.367], ["O", "2a", 0, 0, 0]], "relaxed_in": "r²SCAN", "starting_structure": "a calculated one from the Alexandria database"}, "values": {"filled_shells": {"Y 4d": {"electrons_per_atom": 2.0, "centre_eV": -2.25, "lower_mark_eV": -6.6, "upper_mark_eV": -0.4}, "Sc 3d": {"electrons_per_atom": 1.7, "centre_eV": -2.77, "lower_mark_eV": -7.0, "upper_mark_eV": -0.4}, "Sn 5s": {"electrons_per_atom": 1.3, "centre_eV": -7.96, "lower_mark_eV": -8.6, "upper_mark_eV": -6.3}, "Sn 5p": {"electrons_per_atom": 3.3, "centre_eV": -2.47, "lower_mark_eV": -3.8, "upper_mark_eV": -1.5}, "O 2p": {"electrons_per_atom": 5.0, "centre_eV": -6.38, "lower_mark_eV": -7.1, "upper_mark_eV": -5.6}}, "states_at_the_fermi_level_per_eV_per_atom": 0.51, "mean_states_per_eV_per_atom_in_ranges_from_the_fermi_level": {"−1.5 to 0 eV": 0.29, "−0.3 to 0 eV": 0.33, "0 to 0.3 eV": 0.88, "0 to 1.5 eV": 0.79}, "shares_at_the_fermi_level_percent": {"Sc 3d": 42, "Y 4d": 41, "Sn 5p": 11, "O 2p": 1, "the rest": 5}, "states_at_the_fermi_level_per_eV_per_atom_of_its_element": {"Y 4d": 0.73, "Sc 3d": 0.74, "Sn 5s": 0.005, "Sn 5p": 0.19, "O 2p": 0.044}}, "ground_state": {"method": "r²SCAN", "program": "our DFT code", "energy_above_hull_meV_per_atom": 8, "magnetic_order": "ferromagnetic"}, "notes_on_the_results": {"notes": ["Within 1.5 eV of the Fermi level the density of states, per eV and atom and averaged over about 0.1 eV, is highest (1.07) at +0.25 eV. Within 1.5 eV of the Fermi level it is lowest (0.14) at −0.90 eV.", "The remaining notes are on the crystal's structure and ground state.", "DFT often gives a metal weak moments that the real one lacks, so this one's may not be real."]}, "run_times": {"this_property": ["Our DFT code, r²SCAN single point with density of states (7 atoms, 9×9×9 k-mesh, 16×16×16 k-mesh for the density of states, spin-polarised): 37 s on 16 vCPUs (AMD EPYC)."]}}